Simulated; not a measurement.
{"formula": "Hf4Pd2In5", "space_group": "P2/m", "property": "electric field gradients and quadrupole couplings", "method": {"name": "r²SCAN", "program": "our DFT code", "known_error": "In our tests on 74 crystals, 83 quadrupole couplings of various elements lay typically 10% from the measured ones, and within 25% four times in five, though small ones can be far off."}, "notes": ["The gradients are for atoms at rest. Vzz is the tensor's principal value of largest size. A coupling is the size of eQVzz/h, for the isotope's tabulated quadrupole moment Q (Stone, IAEA, INDC(NDS)-0833, 2021). A site's number counts its element's sites in the structure's order.", "Spin–orbit coupling is left out, which can move the gradients at and beside Hf and In. In our tests it moved some heavy elements' by next to nothing, and Bi's in Bi₂Se₃ by over half.", "The gradient at Pd is what is left of large parts that cancel. In our repeats of gradients over 0.3 × 10²¹ V/m² that passed our other checks, our DFT code's and VASP's sizes differed by over a quarter at 3 of 36 sites of Pd and 12 of 55 of Pt."], "caution": "Some of these results are doubtful; see the notes after them.", "values": {"sites": {"Hf1": {"Vzz_1e21_V_per_m2": 15.2, "asymmetry": 0.77, "isotope": "177Hf", "quadrupole_coupling_size_MHz": 1240, "highest_NQR_line_MHz": 249}, "Hf2": {"Vzz_1e21_V_per_m2": 17.6, "asymmetry": 0.92, "isotope": "177Hf", "quadrupole_coupling_size_MHz": 1433, "highest_NQR_line_MHz": 279}, "Pd": {"Vzz_1e21_V_per_m2": -7.94, "asymmetry": 0.79, "isotope": "105Pd", "quadrupole_coupling_size_MHz": 127, "highest_NQR_line_MHz": 34.7}, "In1": {"Vzz_1e21_V_per_m2": -16.3, "asymmetry": 0.87, "Vzz_axis": "at 58° to its shortest bond (to In)", "isotope": "115In", "quadrupole_coupling_size_MHz": 305, "highest_NQR_line_MHz": 47.6}, "In2": {"Vzz_1e21_V_per_m2": -10.6, "asymmetry": 0.45, "Vzz_axis": "at 18° to its shortest bond (to Pd)", "isotope": "115In", "quadrupole_coupling_size_MHz": 198, "highest_NQR_line_MHz": 32.4}, "In3": {"Vzz_1e21_V_per_m2": -9.63, "asymmetry": 0.29, "Vzz_axis": "at 15° to its shortest bond (to Pd)", "isotope": "115In", "quadrupole_coupling_size_MHz": 180, "highest_NQR_line_MHz": 29.8}}}, "structure": {"cell": {"a": 7.564, "b": 3.259, "c": 9.328, "beta": 93.76}, "sites": [["Hf", "2m", 0.2776, 0, 0.5667], ["Hf", "2m", 0.3094, 0, 0.139], ["Pd", "2n", 0.4211, 0.5, 0.3647], ["In", "1b", 0, 0.5, 0], ["In", "2n", 0.0396, 0.5, 0.329], ["In", "2n", 0.3425, 0.5, 0.8586]], "relaxed_in": "r²SCAN", "starting_structure": "a calculated one from the Alexandria database"}, "ground_state": {"method": "r²SCAN", "program": "our DFT code", "energy_above_hull_meV_per_atom": 38, "magnetic_order": "none"}, "notes_on_the_results": {"notes": ["By Löwdin's projections, In1's p orbital along the axis of Vzz holds 0.89 electrons, and the two across it 0.65 each on average; In2's p orbital along the axis of Vzz holds 0.90 electrons, and the two across it 0.71 each on average; In3's p orbital along the axis of Vzz holds 0.88 electrons, and the two across it 0.72 each on average. These counts move charge from anions to cations, so they compare only between sites with like neighbours, and to about 0.03 electron. In our tests such counts followed large changes of a gradient, but not always those of about 10%.", "At Hf1, Hf2 and Pd, a coarser mesh of k-points may change the gradient by up to a quarter, or by 0.04 × 10²¹ V/m² where it is small.", "Where the asymmetry is near 1, Vzz's sign and axis say little."]}, "run_times": {"this_property": ["Our DFT code, r²SCAN single point with electric field gradients, 2 runs (11 atoms): 20 s (400 k-points) and 38 s (780 k-points) on 16 vCPUs (AMD EPYC).", "Our DFT code, r²SCAN single point (11 atoms, 400 k-points): 27 s on 16 vCPUs (AMD EPYC).", "Together these used 23 vCPU-minutes."]}}